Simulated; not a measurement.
{"formula": "Rb2Ga2Sb2O7", "space_group": "P-3m1", "property": "band gap under pressure", "method": {"name": "r²SCAN, from cells of slightly less and more volume with the shape and atoms relaxed, at 0 K", "program": "dft", "known_error": "In our tests of r²SCAN on nine mostly stiff crystals without moments, the gap's dE/d ln V was on average 1.0 eV from the measured one and its dE/dP 7 meV per GPa, though a soft crystal's error per GPa can be many times that."}, "notes": ["The slopes leave out spin–orbit coupling, which can change them.", "The remaining notes are on the crystal's structure and ground state.", "The gap in r²SCAN is typically 20 to 30% too narrow, by our tests."], "values": {"gap_slope_with_pressure_meV_per_GPa": -49.8, "gap_slope_with_log_volume_eV": 2.04, "least_direct_gap_slope_with_log_volume_eV": 1.26, "hydrostatic_bulk_modulus_GPa": 40.9}, "structure": {"cell": {"a": 5.776, "c": 8.576}, "sites": [["Rb", "2d", "1/3", "2/3", 0.4073], ["Ga", "2c", 0, 0, 0.2081], ["Sb", "2d", "1/3", "2/3", 0.8403], ["O", "1a", 0, 0, 0], ["O", "6i", 0.1718, 0.8282, 0.7121]], "relaxed_in": "r²SCAN", "starting_structure": "a calculated one, made by putting other elements into a structure from the Materials Project or the Crystallography Open Database and relaxing it with the learned potential PET-OMat"}, "ground_state": {"method": "r²SCAN", "program": "dft", "energy_above_hull_meV_per_atom": 0, "band_gap_eV": 3.84, "band_gap_with_spin_orbit_eV": 3.83, "magnetic_order": "none"}, "notes_on_the_results": {"notes": ["With 2% less and more volume (steps of 0.02 in ln V), and the shape and atoms relaxed, the pressure changes by +0.85 and −0.78 GPa, which is a bulk modulus of 40.9 GPa. Each 1% of volume changes a by 0.16% and c by 0.69%.", "The r²SCAN gap changes by −43 meV when squeezed and by +38 meV when stretched, so dE/d ln V is 2.04 eV and dE/dP is −49.8 meV per GPa.", "The least direct gap changes by −27 meV when squeezed and by +23 meV when stretched, so its dE/d ln V is 1.26 eV and its dE/dP is −30.7 meV per GPa."]}, "run_times": {"this_property": ["r²SCAN relaxation in a fixed cell, 5 runs (13 atoms, 240 k-points): from 10 s (2 steps) to 23 s (5 steps) on 16 vCPUs (Intel Xeon), summing to 75 s.", "r²SCAN single point with band energies, 3 runs (13 atoms, 48 k-points): from 21 s (bands at 37 k-points) to 23 s (bands at 38 k-points) on 4 vCPUs (Intel Xeon), summing to 67 s.", "Together these used 24 vCPU-minutes."]}}